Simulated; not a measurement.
{"material": "amorphous Al₅₀B₄₅Zr₅ oxide", "nominal_atomic_percent": {"Al": 19.8, "B": 17.82, "O": 60.4, "Zr": 1.98}, "how_its_cells_were_made": "The learned potential PET-MAD-S 1.6 cooled 6 melts of about 101 atoms (starting temperature 3100 to 3600 K) at 85 to 100 K/ps, with its pressure corrected to DFT's, to 45% of their starting temperature, and then to 300 K in a few ps. VASP, in r²SCAN+rVV10 without spin, then relaxed each glass's atoms and volume at 0 K. Springs kept the hot anions from pairing. So fast a quench leaves more disorder than a real glass has, and the composition may really crystallise or unmix.", "cell": "Number 4 of 6. One cell's values scatter about the glass's.", "atoms_in_the_cell": {"Al": 20, "B": 18, "O": 61, "Zr": 2}, "structure": {"method": "A learned potential's quench, last relaxed in r²SCAN+rVV10 by our DFT code.", "cubic_cell_side_angstrom": 10.341, "positions_angstrom": {"Al": [[2.85, 9.8, 0.01], [5.06, 3.7, 6.17], [0.92, 1.18, 3.37], [0.33, 2.98, 5.39], [4.24, 6.31, 8.2], [8.62, 7.66, 5.86], [7.26, 2.25, 4.88], [9.97, 5.48, 3.81], [3.89, 1.32, 5.31], [7.98, 1.94, 7.37], [7.13, 9.69, 1.21], [10.07, 0.05, 6.2], [2.92, 2.66, 10.15], [9.27, 8.64, 3.43], [1.78, 4.08, 2.45], [8.58, 4.58, 6.25], [6.87, 9.62, 6.77], [5.16, 1.55, 0.54], [6.51, 7.31, 2.3], [9.31, 6.3, 8.19]], "B": [[6.24, 4.11, 8.27], [3.76, 8.19, 2.19], [0.94, 8.12, 7.41], [8.26, 8.63, 9.18], [5.23, 0.06, 8.77], [1.72, 6.42, 8.97], [9.71, 1.64, 8.91], [0.55, 2.2, 0.75], [0.52, 9.08, 1.72], [8.47, 3.93, 9.26], [2.47, 2.91, 7.24], [5.0, 8.19, 10.25], [6.34, 5.26, 4.58], [4.42, 4.38, 1.43], [2.29, 10.21, 7.44], [8.11, 3.44, 2.64], [3.36, 9.92, 3.77], [6.76, 4.97, 1.37]], "O": [[2.38, 10.21, 8.73], [9.15, 4.31, 0.07], [4.47, 3.3, 0.54], [8.63, 7.32, 9.49], [4.74, 7.56, 2.9], [5.12, 4.77, 7.81], [9.04, 4.44, 2.75], [0.31, 9.76, 2.96], [8.1, 2.3, 3.37], [8.1, 8.9, 7.81], [0.37, 1.74, 9.79], [3.44, 4.53, 2.31], [9.3, 7.03, 4.24], [5.58, 1.3, 9.18], [0.11, 1.63, 1.83], [4.06, 7.12, 6.63], [6.57, 3.16, 7.29], [9.08, 4.52, 8.06], [1.25, 3.05, 3.76], [5.12, 7.22, 9.32], [1.18, 2.96, 6.9], [4.38, 9.71, 4.65], [7.4, 0.82, 6.12], [10.15, 4.73, 5.35], [8.11, 6.22, 6.72], [2.88, 8.98, 2.9], [6.21, 0.74, 1.58], [0.25, 1.2, 5.02], [3.37, 1.11, 0.58], [4.67, 9.57, 9.76], [2.93, 0.53, 6.51], [0.46, 6.11, 9.45], [5.39, 9.92, 7.53], [6.07, 8.28, 0.86], [1.12, 9.4, 6.88], [10.02, 7.96, 1.74], [6.79, 8.28, 5.65], [3.64, 8.18, 0.83], [1.55, 3.23, 0.83], [0.82, 5.58, 2.45], [8.79, 2.8, 6.03], [6.63, 6.4, 3.89], [10.2, 7.39, 7.02], [7.06, 3.69, 1.75], [7.65, 8.75, 2.68], [3.45, 2.97, 6.18], [2.95, 2.84, 8.49], [8.52, 2.4, 9.03], [2.81, 5.67, 9.04], [9.59, 0.89, 7.75], [1.29, 9.46, 0.73], [7.03, 4.32, 9.33], [7.58, 6.08, 1.41], [5.09, 5.18, 5.11], [1.84, 7.65, 8.29], [8.11, 9.61, 10.1], [5.45, 2.25, 5.03], [5.43, 5.32, 1.35], [2.77, 0.84, 3.82], [9.18, 9.24, 5.23], [7.25, 4.3, 4.95]], "Zr": [[5.03, 7.59, 5.07], [9.66, 5.99, 0.92]]}}, "density": {"method": "The volume that VASP's r²SCAN+rVV10 gave after the learned potential's quench.", "known_error": "It was 4% from the measured density (root mean square) in 45 oxide glasses and dense films.", "g_per_cm3": 2.84}, "thermal_conductivity": {"method": "Calculated by the harmonic theory of Allen and Feldman, in r²SCAN+rVV10 without spin, by our plane-wave PAW DFT code. That relaxed the cell's atoms again at its volume, to 0.003 eV/Å, and found its force constants by perturbation theory, at 500 eV and Γ. They were interpolated to 4×4×4 wavevectors, with the long-ranged forces of the Born charges. A mode's diffusivity sums its couplings to the others by the heat flux, and we gave that sum's delta function a Gaussian's standard deviation of 1.7 meV, which is four spacings of the lower half of the modes. The modes have Bose–Einstein statistics, and the structure is frozen at every temperature. Anharmonicity, the long free paths of sound waves, any electrons' heat and a film's interfaces are left out.", "known_error": "It usually reads low, and it failed its check on films. For about 55 bulk oxide glasses at room temperature, it gave a median 0.8 of the measured value, and 0.65 to 1.1 for eight in ten. About a quarter of those were measured as diffusivities, which we multiplied by our own heat capacities. For 19 oxide and nitride films the median was 0.8 too, but that range was 0.5 to 1.6, and it predicted the changes between one laboratory's films no better than assuming none. In–Zn and In–Ga–Zn oxides read 0.45 to 0.75, and no oxide of Hf or Zr could be checked. Other temperatures are nearly unchecked, and the cold values can be much lower still, as Si₃N₄'s was at 100 K.", "at_300_k_w_per_m_k": 0.923, "along_x_y_and_z_at_300_k_w_per_m_k": [0.869, 0.931, 0.969], "by_temperature_w_per_m_k": {"100 K": 0.404, "150 K": 0.595, "200 K": 0.738, "250 K": 0.844, "300 K": 0.923, "400 K": 1.03, "500 K": 1.09, "600 K": 1.14}}, "dielectric_response": {"method": "Perturbation theory in r²SCAN+rVV10 by our DFT code, on a shifted 2×2×2 mesh, with the ions' part from the harmonic modes at Γ. One soft mode can dominate that part in a cell.", "known_error": "These weren't themselves checked against measurements. In 356 oxide cells both constants were a median 2% above those of a method in VASP, whose static constant erred by about 25% against measured oxides. That one was 1.6 to 1.8 times too high for five of nine films with much La or Zr, and only 0.4 to 0.6 of the four highest measured constants, those of Nb₂O₅, SrTa₂O₆, LaLuO₃ and a bismuth borate.", "electronic_dielectric_constant": 2.68, "static_dielectric_constant": 7.06, "mean_born_charges_e": {"Al": 2.83, "B": 2.23, "O": -1.73, "Zr": 4.44}}, "run_times": ["r²SCAN+rVV10 relaxation, perturbation theory with a field and Allen–Feldman sums in our DFT code (101 atoms): 374 s on 16 vCPUs (AMD EPYC)."]}